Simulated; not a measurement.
{"series": "Loss of X from ZnEtX as a radical, in the gas", "what_changes": "the ligand X", "about": "These values are gathered from the members' own records, and the series may have further members that aren't given here. A pair of members is compared in the methods that have both. The methods disagree on it if two put it in opposite orders, each by more than any stated margin, and it's otherwise too close to tell if one is within that margin. Signs are counted likewise. A percentage is null where the mean size is within the margin. Agreement between methods doesn't show that they're right.", "quantities": [{"quantity": "the reaction's enthalpy at 298 K, in kJ/mol", "methods_and_checks": ["Single points, in Gaussian bases, on PBE0-D3(BJ) structures, with shared vibrational and spin–orbit terms. CCSD(T) is in a triple-zeta basis, with MP2's correction to quadruple zeta. A member may never have been made. The check that follows covers only the members that are marked as within it. On 36 measured main-group bond enthalpies (nearly all to H, halogens or alkyls, and none of them to Ga or In), ωB97M-V is off by a mean of 10 kJ/mol (3.1%), and passes the marks that were set beforehand."], "members": [{"member": "ZnHEt (X = H)", "note": "It's within the check.", "ωB97M-V": 328.7, "PBE0-D3(BJ)": 310.1, "r²SCAN-D4": 317.3, "ωB97M(2)": 329.5, "CCSD(T)": 334.9}, {"member": "ZnMeEt (X = Me)", "note": "Bonds like this one missed the check: ωB97M-V puts the first bonds of ZnEt2, CdMe2 and HgMe2 15 to 26% over their measured values, and CCSD(T) is high too.", "ωB97M-V": 305.1, "PBE0-D3(BJ)": 291.1, "r²SCAN-D4": 280.9, "ωB97M(2)": 310.3, "CCSD(T)": 313.8}, {"member": "ZnEt2 (X = Et)", "note": "Bonds like this one missed the check: ωB97M-V puts the first bonds of ZnEt2, CdMe2 and HgMe2 15 to 26% over their measured values, and CCSD(T) is high too. ωB97M-V is 26% from this reaction's measured enthalpy, which is 219 kJ/mol by the data of Luo, Bond Dissociation Energies, CRC Handbook of Chemistry and Physics (2010), Tables 2 to 4. Either may be at fault.", "ωB97M-V": 275.3, "PBE0-D3(BJ)": 260.3, "r²SCAN-D4": 250.3, "ωB97M(2)": 283.2, "CCSD(T)": 290.4}, {"member": "ZnEtCl (X = Cl)", "note": "It's within the check.", "ωB97M-V": 454.4, "PBE0-D3(BJ)": 445.4, "r²SCAN-D4": 449.5, "ωB97M(2)": 454.0, "CCSD(T)": 456.5}], "agreement": {"margin": 4.0, "all methods": {"on_each_member's_sign": {"agree": 4, "disagree": 0}, "on_each_pair's_order": {"agree": 6, "disagree": 0}}, "PBE0-D3(BJ) against ωB97M-V": {"on_each_member's_sign": {"agree": 4, "disagree": 0}, "on_each_pair's_order": {"agree": 6, "disagree": 0}, "mean_difference": -14.1, "mean_absolute_difference_as_percent_of_the_mean_size": 4.2, "mean_absolute_difference_in_changes_between_members_as_percent_of_their_mean_size": 5.3}, "r²SCAN-D4 against ωB97M-V": {"on_each_member's_sign": {"agree": 4, "disagree": 0}, "on_each_pair's_order": {"agree": 6, "disagree": 0}, "mean_difference": -16.4, "mean_absolute_difference_as_percent_of_the_mean_size": 4.8, "mean_absolute_difference_in_changes_between_members_as_percent_of_their_mean_size": 13.0}, "ωB97M(2) against ωB97M-V": {"on_each_member's_sign": {"agree": 4, "disagree": 0}, "on_each_pair's_order": {"agree": 6, "disagree": 0}, "mean_difference": 3.38, "mean_absolute_difference_as_percent_of_the_mean_size": 1.0, "mean_absolute_difference_in_changes_between_members_as_percent_of_their_mean_size": 5.2}, "CCSD(T) against ωB97M-V": {"on_each_member's_sign": {"agree": 4, "disagree": 0}, "on_each_pair's_order": {"agree": 6, "disagree": 0}, "mean_difference": 8.02, "mean_absolute_difference_as_percent_of_the_mean_size": 2.4, "mean_absolute_difference_in_changes_between_members_as_percent_of_their_mean_size": 7.4}}}, {"quantity": "the length of the bond that breaks, in Å", "methods_and_checks": ["Relaxed in PBE0-D3(BJ), in the DFT code. On 33 measured gas-phase bond lengths, PBE0-D3(BJ) is off by a mean of 0.009 Å (0.5%), and passes the marks that were set beforehand."], "members": [{"member": "ZnHEt (X = H)", "PBE0-D3(BJ)": 1.529}, {"member": "ZnMeEt (X = Me)", "PBE0-D3(BJ)": 1.928}, {"member": "ZnEt2 (X = Et)", "PBE0-D3(BJ)": 1.941}, {"member": "ZnEtCl (X = Cl)", "PBE0-D3(BJ)": 2.094}]}]}